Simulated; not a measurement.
{"formula": "HfGeO4", "space_group": "I4_1/a", "property": "vacancy", "of": {"defect": "Hf vacancy", "charge": 0}, "method": {"name": "r²SCAN supercell, relaxed in a fixed cell", "program": "dft", "known_error": "In 25 pure metals the vacancy's energy was 0.3 eV from the measured one on average and up to 1.1 eV off, and five vacancies other than O's in compounds with a gap were 0.2 to 1.1 eV too low; no alloy or metallic compound was checked, and of magnetic compounds only two oxides, whose O vacancies were 0.3 and 0.9 eV too high."}, "notes": ["Those differ slightly, which adds to the error of any difference between the runs, and can by itself fail a check.", "It is in a supercell of 108 atoms that repeats every 10.5 Å.", "In the compound the chemical potential of Hf is at most its element's, and wherever it is lower, the vacancy costs less by as much.", "Only the neutral defect was calculated, though in a crystal with a gap a charged one may cost less.", "The values leave out spin–orbit coupling.", "The remaining notes are on the crystal's structure and ground state.", "The gap in r²SCAN is typically 20 to 30% too narrow, by our tests."], "caution": "Some of these results are doubtful; see the notes after them.", "structure": {"origin_choice": 2, "cell": {"a": 4.854, "c": 10.52}, "sites": [["Hf", "4a", 0, 0.25, 0.125], ["Ge", "4b", 0, 0.25, 0.625], ["O", "16f", 0.1725, 0.0183, 0.2933]], "relaxed_in": "r²SCAN", "starting_structure": "a measured one from the Crystallography Open Database"}, "values": {"formation_energy_with_its_atom_put_in_its_element_eV": 18.01, "the_same_with_no_atom_moved_eV": 19.95, "element_as": "hcp Hf (space group P6_3/mmc)", "change_of_net_moment_muB": 2.0}, "ground_state": {"method": "r²SCAN", "program": "dft", "energy_above_hull_meV_per_atom": 0, "magnetic_order": "none"}, "notes_on_the_results": {"notes": ["Relaxing moves the nearest atoms: 8 O by between 0.94 Å inwards and 0.28 Å outwards. That counts only the distance from the site, and the whole move is up to 1.84 Å. The distances that shorten by 0.4 Å or more, to under 3.6 Å, are 1 O–O from 2.69 to 1.25 Å, 2 Ge–O from 2.71 to 1.88 Å, 1 Ge–Hf from 3.58 to 3.15 Å, 2 Ge–O from 2.71 to 2.24 Å, 2 Ge–Ge from 3.58 to 3.09 Å, 1 Hf–O from 4.05 to 3.12 Å and 14 more, which may include new bonds. Further out, 2 Ge move by 0.6 to 0.8 Å.", "The crystal's gap in r²SCAN is 5.00 eV, and the vacancy leaves 1.0 empty states in it, about 1.6 eV above the valence band, and 1.0 empty states in it, about 2.1 eV above the valence band. Further empty levels lie down to about 0.1 eV under the conduction band, and its filled levels lie up to about 0.3 eV above the valence band.", "Many real oxides, nitrides and halides trap a hole on one or two anions beside a cation's vacancy, and a functional without exact exchange tends to spread it. So such a vacancy's empty levels may lie much deeper in the gap, and nothing here shows that it is a shallow acceptor.", "A learned potential (PET-OMat) gave DFT its first guess. It also pushed the atoms around this vacancy to look for other minima, and the lowest that it reached in that way led DFT to a higher form. Six further starting structures for DFT had a new bond or two between the vacancy's anions. One of those gave the lowest form. Also relaxed: the same site from a pushed guess, 0.64 eV higher (its largest move is O's 1.08 Å and its shortest new contact is O–O at 1.46 Å); the same site from its first guess, 0.68 eV higher (its largest move is O's 0.33 Å); the same site from a starting structure with bonded anions, 1.27 eV higher (its largest move is O's 0.81 Å and its shortest new contact is O–O at 1.32 Å)."]}, "run_times": {"this_property": ["The learned potential PET-OMat, relaxations of a supercell with a vacancy (107 atoms, 1 defect position): 89 s on 16 vCPUs (Intel Xeon).", "r²SCAN relaxation in a fixed cell, 19 runs (2×2×2 k-mesh): from 37 s (107 atoms, 5 steps) to 9.6 min (107 atoms, spin-polarised, 23 steps) on 16 vCPUs, summing to 61 min.", "r²SCAN single point, 36 runs (107 atoms, spin-polarised): from 44 s (2×2×2 k-mesh) to 5.0 min (3×3×3 k-mesh) on 16 vCPUs, summing to 62 min.", "r²SCAN single point, 2 runs (12 atoms): 6 s (72 k-points) and 9 s (243 k-points) on 4 vCPUs (AMD EPYC).", "r²SCAN single point, 4 runs (107 atoms, 2×2×2 k-mesh, spin-polarised): 5.5 to 8.3 min each on 16 vCPUs (AMD EPYC), summing to 26 min.", "Together these used 40 vCPU-hours.", "Its runs, timed or not, include those on the perfect crystal, but not any shared ones behind its element's energy."]}}